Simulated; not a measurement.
{"formula": "K3TaF8", "space_group": "P6_3mc", "property": "Raman spectrum", "method": {"name": "harmonic modes at Γ, from force constants, Born charges and Raman tensors by perturbation theory in r²SCAN, with Placzek's formula for a powder's areas at 532 nm and 300 K, off resonance", "program": "The DFT code, with our own scripts for the modes, their symmetries and their areas", "known_error": "In our tests on 40 insulators, half of 110 measured Raman lines were met within 1.4%, and nine in ten within 7%; the line of largest area was the one that is measured strongest in 8 of 10 crystals (whose spectra we took from memory), and no efficiency was set against a measured one."}, "notes": ["Strongest means of largest area. Widths aren't calculated, and a narrow line may stand taller.", "Only a few kinds of bond are examined in naming a mode's motion, so it may also stretch others.", "Polar modes are given at their transverse frequencies, with only the Raman area that is scattered within about 15 cm⁻¹ of those. Their longitudinal and oblique waves scatter at other frequencies, and are left out of the lines, the total and the shares.", "Stability away from Γ wasn't calculated.", "The values leave out spin–orbit coupling.", "The remaining notes are on the crystal's structure and ground state.", "The gap of a halide in r²SCAN is typically 25 to 35% too narrow, by our tests."], "values": {"lines_allowed_by_symmetry": 31, "strongest_line_cm-1": 634, "strongest_line_percent_of_area": 58, "strongest_line_efficiency_1e-9_per_cm_per_sr": 35, "total_efficiency_1e-9_per_cm_per_sr": 61, "lines": [{"frequency_cm-1": 48, "symmetry": "E2", "area_percent_of_strongest": null, "kinetic_energy_and_motion": "F 67%, Ta 26%"}, {"frequency_cm-1": 67, "symmetry": "E2", "area_percent_of_strongest": "<1", "kinetic_energy_and_motion": "F 53%, Ta 29%, K 18%"}, {"frequency_cm-1": 83, "symmetry": "E1", "area_percent_of_strongest": 2, "kinetic_energy_and_motion": "F 75%, K 22%; turns TaF₇ groups"}, {"frequency_cm-1": 96, "symmetry": "E2", "area_percent_of_strongest": 3, "kinetic_energy_and_motion": "K 70%, F 25%"}, {"frequency_cm-1": 98, "symmetry": "A1", "area_percent_of_strongest": "<1", "kinetic_energy_and_motion": "K 53%, F 30%, Ta 17%"}, {"frequency_cm-1": 100, "symmetry": "E1", "area_percent_of_strongest": 2, "kinetic_energy_and_motion": "F 51%, K 43%"}, {"frequency_cm-1": 110, "symmetry": "E1", "area_percent_of_strongest": "<1", "kinetic_energy_and_motion": "K 79%, F 18%"}, {"frequency_cm-1": 123, "symmetry": "E1", "area_percent_of_strongest": "<1", "kinetic_energy_and_motion": "F 51%, K 48%"}, {"frequency_cm-1": 127, "symmetry": "E2", "area_percent_of_strongest": 4, "kinetic_energy_and_motion": "K 56%, F 44%"}, {"frequency_cm-1": 135, "symmetry": "E2", "area_percent_of_strongest": "<1", "kinetic_energy_and_motion": "K 59%, F 40%"}, {"frequency_cm-1": 162, "symmetry": "E2", "area_percent_of_strongest": "<1", "kinetic_energy_and_motion": "F 87%"}, {"frequency_cm-1": 162, "symmetry": "A1", "area_percent_of_strongest": "<1", "kinetic_energy_and_motion": "F 62%, K 37%"}, {"frequency_cm-1": 164, "symmetry": "E1", "area_percent_of_strongest": "<1", "kinetic_energy_and_motion": "K 64%, F 31%"}, {"frequency_cm-1": 170, "symmetry": "E2", "area_percent_of_strongest": 2, "kinetic_energy_and_motion": "K 73%, F 24%"}, {"frequency_cm-1": 175, "symmetry": "A1", "area_percent_of_strongest": 1, "kinetic_energy_and_motion": "K 82%, F 18%"}, {"frequency_cm-1": 195, "symmetry": "E1", "area_percent_of_strongest": "<1", "kinetic_energy_and_motion": "F 83%, K 16%"}, {"frequency_cm-1": 278, "symmetry": "E1", "area_percent_of_strongest": 1, "kinetic_energy_and_motion": "F 78%, Ta 22%; bends TaF₇ groups"}, {"frequency_cm-1": 282, "symmetry": "A1", "area_percent_of_strongest": 3, "kinetic_energy_and_motion": "F 80%, Ta 20%; bends TaF₇ groups"}, {"frequency_cm-1": 287, "symmetry": "E2", "area_percent_of_strongest": 15, "kinetic_energy_and_motion": "F 97%; bends TaF₇ groups"}, {"frequency_cm-1": 303, "symmetry": "E2", "area_percent_of_strongest": 3, "kinetic_energy_and_motion": "F 80%, Ta 19%; bends TaF₇ groups"}, {"frequency_cm-1": 311, "symmetry": "E1", "area_percent_of_strongest": 3, "kinetic_energy_and_motion": "F 94%; bends TaF₇ groups"}, {"frequency_cm-1": 312, "symmetry": "A1", "area_percent_of_strongest": 5, "kinetic_energy_and_motion": "F 91%; bends TaF₇ groups"}, {"frequency_cm-1": 375, "symmetry": "E2", "area_percent_of_strongest": 5, "kinetic_energy_and_motion": "F 100%; bends TaF₇ groups"}, {"frequency_cm-1": 379, "symmetry": "E1", "area_percent_of_strongest": 18, "kinetic_energy_and_motion": "F 100%; bends TaF₇ groups"}, {"frequency_cm-1": 456, "symmetry": "A1", "area_percent_of_strongest": "<1", "kinetic_energy_and_motion": "F 99%; stretches Ta–F antisymmetrically"}, {"frequency_cm-1": 480, "symmetry": "E1", "area_percent_of_strongest": "<1", "kinetic_energy_and_motion": "F 98%; stretches Ta–F antisymmetrically"}, {"frequency_cm-1": 491, "symmetry": "E2", "area_percent_of_strongest": 2, "kinetic_energy_and_motion": "F 98%; stretches Ta–F antisymmetrically"}, {"frequency_cm-1": 506, "symmetry": "A1", "area_percent_of_strongest": "<1", "kinetic_energy_and_motion": "F 87%; stretches Ta–F antisymmetrically"}, {"frequency_cm-1": 542, "symmetry": "E2", "area_percent_of_strongest": "<1", "kinetic_energy_and_motion": "F 85%; stretches Ta–F antisymmetrically"}, {"frequency_cm-1": 542, "symmetry": "E1", "area_percent_of_strongest": "<1", "kinetic_energy_and_motion": "F 89%; stretches Ta–F antisymmetrically"}, {"frequency_cm-1": 634, "symmetry": "A1", "area_percent_of_strongest": 100, "kinetic_energy_and_motion": "F 100%; stretches Ta–F symmetrically"}], "optical_modes_by_where_symmetry_allows_them": {"Raman": "12E2", "Raman and infrared": "8A1 + 11E1", "neither Raman nor infrared": "3A2 + 9B1 + 3B2"}, "mean_electronic_permittivity": 2.13}, "structure": {"cell": {"a": 8.227, "c": 6.242}, "sites": [["K", "6c", 0.1542, 0.8458, 0], ["Ta", "2b", "1/3", "2/3", 0.4953], ["F", "2a", 0, 0, 0.258], ["F", "2b", "1/3", "2/3", 0.8099], ["F", "6c", 0.2008, 0.7992, 0.5733], ["F", "6c", 0.438, 0.562, 0.2889]], "relaxed_in": "r²SCAN", "starting_structure": "a measured one from the Crystallography Open Database"}, "ground_state": {"method": "r²SCAN", "program": "dft", "energy_above_hull_meV_per_atom": 0, "magnetic_order": "none"}, "notes_on_the_results": {"notes": ["Its lines under 50 cm⁻¹ aren't counted among the strongest, in the shares or in the efficiencies. They lie close to the laser's own line, and their areas go nearly as the inverse square of an unsure frequency. As calculated, and in percent of the strongest line above 50 cm⁻¹, the area is under 1 at 48 cm⁻¹.", "In the vibration at 634 cm⁻¹, with the largest move of an atom taken as 0.1 Å, the first-order changes of length include +0.08 to +0.10 Å for Ta–F (1.95 to 1.97 Å long) and −0.06 to 0.00 Å for K–F (2.63 to 2.86 Å long, and changing most at 2.63).", "For the three strongest lines above 50 cm⁻¹, the sites with at least 15% of the kinetic energy are: F3 (53%) and F4 (35%) in the A1 line at 634 cm⁻¹; F3 (51%), F4 (28%) and F2 (21%) in the E1 line at 379 cm⁻¹; F4 (48%), F3 (29%) and F2 (21%) in the E2 line at 287 cm⁻¹. An element's sites are numbered in the structure's order."]}, "run_times": {"this_property": ["r²SCAN DFPT Γ-point phonons, permittivity and Born charges with their ground state (24 atoms, 36 k-points, further k-points of its own for the field's response): 41 s on 16 vCPUs (AMD EPYC).", "r²SCAN DFPT Raman tensors and χ⁽²⁾ with their ground state (24 atoms, 12 k-points, 36-point k-mesh for the density and further k-points of its own for the field's response): 52 s on 16 vCPUs (AMD EPYC).", "Together these used 25 vCPU-minutes."]}}